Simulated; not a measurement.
{"formula": "Cu2CdSnTe2S2", "space_group": "Fmm2", "property": "point defect", "of": {"defect": "Te vacancy"}, "method": {"name": "HSE06 supercell at one k-point, with the atoms held where r²SCAN+rVV10 left them after a search in PBEsol, and corrected for its size", "program": "VASP 6.6.1, with our DFT code for the band gap and the permittivities, and pydefect 0.10.1 for the correction", "known_error": "Seven anion vacancies' levels were 0.5 eV from measured ones on average; those tests had no host whose gap r²SCAN closes."}, "notes": ["The remaining notes are on the crystal's structure and ground state.", "r²SCAN+rVV10 puts Cu's and Ag's filled d levels too high, so such a compound's gap is typically 0.6 to 1.1 eV too narrow, and can close."], "caution": "Some of these results are doubtful; see the notes after them.", "values": {"host_band_gap_eV": 0.56, "stable_charges": [0], "further_charges_may_be_stable": true, "transition_levels": []}, "structure": {"cell": {"a": 8.31, "b": 8.333, "c": 11.581}, "sites": [["Cu", "8b", 0.25, 0.25, 0], ["Cd", "4a", 0, 0, 0.2059], ["Sn", "4a", 0, 0, 0.7189], ["Te", "8c", 0, 0.247, 0.3694], ["S", "8d", 0.2372, 0, 0.5879]], "relaxed_in": "r²SCAN+rVV10", "starting_structure": "a calculated one from the Open Quantum Materials Database"}, "ground_state": {"method": "r²SCAN+rVV10", "program": "our DFT code", "energy_above_hull_meV_per_atom": 58, "magnetic_order": "none"}, "notes_on_the_results": {"notes": ["Charges from +2 to 0 were calculated, in a supercell of 48 atoms whose images lie 11.0 Å apart. There, at one mean-value k-point, away from Γ, VASP relaxed six defect structures with PBEsol, and then, with r²SCAN+rVV10, the best at each charge that the defect held. A relaxation stops, often at its first step in the second functional, once it is predicted to gain under 4 meV more in the first or 8 meV in the second, and that gain is counted. One that runs out of steps may have up to 50 meV left. The size correction (after Kumagai and Oba) uses a static permittivity of 12.0 to 13.9 by axis, from our DFT code's perturbation theory with r²SCAN. That functional gives this crystal a direct gap of only 0.06 eV, so the permittivity is a rough one, from a coarse k-mesh that avoids the points of high symmetry.", "VASP then ran HSE06 on one of the defect's structures and on the perfect cell, with the atoms held. Those are the states that were stable in r²SCAN or might become so, and the hybrid hasn't tested any other charge. The valence-band top is the perfect cell's highest level, moved by r²SCAN's step from its k-point to the true top, and the gap of 0.6 eV is HSE06's by our DFT code. Spin–orbit coupling is left out, and may narrow that gap by up to a few tenths of an eV.", "The defect is neutral at every Fermi level, with no level found in the gap. No positive state was found to be stable in the gap. No negative state was found to be stable in the gap.", "Counting from the valence-band top, the study from r²SCAN+rVV10's energies, in the same gap, has no level in the gap.", "At a charge of 0, its 2 nearest Cu (at first 2.57 Å away) move about 0.5 Å outwards, its nearest Sn (at first 2.73 Å away) moves about 0.5 Å inwards, and its nearest Cd (at first 2.80 Å away) moves about 0.4 Å inwards.", "No run was made at a negative charge, since the search stops where PBEsol shows no level of the defect's own for more electrons, so such a state isn't ruled out.", "In r²SCAN+rVV10 the crystal's bands meet or nearly do, so its step to the valence-band top is rough."]}, "run_times": {"this_property": ["Our DFT code, r²SCAN single point, 2 runs (8 atoms): 5 s (4×4×4 k-mesh) and 51 s (432 k-points) on 4 vCPUs.", "Our DFT code, r²SCAN single point with band energies, 4 runs (8 atoms): from 8 s (5×5×5 k-mesh, bands at 4 k-points) to 50 s (245 k-points, bands at 183 k-points) on 4 vCPUs, summing to 96 s.", "Our DFT code, HSE06 single point with band energies, 2 runs (8 atoms, 75 k-points): 56 s (bands at 4 k-points) and 86 s (bands at 2 k-points) on 16 vCPUs.", "Our DFT code, HSE06 single point (8 atoms, 75 k-points): 65 s on 16 vCPUs (Intel Xeon).", "Our DFT code, r²SCAN DFPT permittivity and Born charges with their ground state (8 atoms, 45 k-points): 9.7 min on 4 vCPUs (Intel Xeon Platinum 8488C).", "Our DFT code, r²SCAN DFPT Γ-point phonons with their ground state (8 atoms, 45 k-points): 7.8 min on 16 vCPUs (AMD EPYC).", "pydefect, finite-size charge corrections, 3 runs: 2 to 3 s each on 4 vCPUs (AMD EPYC), summing to 7 s.", "Its runs, timed or not, include those on the perfect crystal, and the semilocal search for the defect's structures."]}}